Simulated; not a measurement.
{"formula": "La2MgZnTe5", "space_group": "Cmc2_1", "property": "point defect", "of": {"defect": "Zn vacancy"}, "method": {"name": "r²SCAN+rVV10 supercell at one k-point, searched from several starting structures in PBEsol, corrected for its size, and set against HSE06's band edges", "program": "VASP 6.6.1, with our DFT code for the band edges and the permittivity, and pydefect 0.10.1 for the correction"}, "notes": ["Charges from +2 to −2 were calculated, in a supercell of 54 atoms whose images lie 11.5 Å apart. There, at one mean-value k-point, away from Γ, VASP relaxed 27 defect structures with PBEsol, and then, with r²SCAN+rVV10, the best at each charge that the defect held. A relaxation stops, often at its first step in the second functional, once it is predicted to gain under 4 meV more in the first or 8 meV in the second, and that gain is counted. One that runs out of steps may have up to 50 meV left. The size correction (after Kumagai and Oba) uses a static permittivity of 19 to 20 by axis.", "The remaining notes are on the crystal's structure and ground state.", "Without spin–orbit coupling, a narrow gap in r²SCAN+rVV10 of a compound of Sb, Te, Hg or Tl can be too wide as well as too narrow.", "With spin–orbit coupling a gap in r²SCAN+rVV10 is usually too narrow, so it needn't be nearer the real one than the gap without."], "caution": "Some of these results are doubtful; see the notes after them.", "values": {"host_band_gap_eV": 1.37, "stable_charges": [2, 0, -2], "further_charges_may_be_stable": true, "transition_levels": [{"charges": "+2/0", "above_valence_band_eV": 0.04, "below_conduction_band_eV": 1.33}, {"charges": "0/-2", "above_valence_band_eV": 0.49, "below_conduction_band_eV": 0.88}], "formation_energy_with_fermi_level_at_valence_band_top_eV": {"+2": 1.2, "0": 1.28, "-1": 1.95, "-2": 2.26}, "formation_energy_with_fermi_level_in_mid_gap_eV": 0.89, "growth_for_these_energies": {"favours_the_defect": "most", "chemical_potentials_from_elements_at_0_K_eV": {"Zn": -0.6}, "in_equilibrium_with": ["the phases into which the crystal would decompose, in its place", "solid La₂Te₃ (structure by analogy)", "solid ZnTe from the Materials Project", "solid La₆Te₁₁ from our own calculations"]}, "opposite_growth": {"chemical_potentials_from_elements_at_0_K_eV": {"Zn": -0.03}, "in_equilibrium_with": ["the phases into which the crystal would decompose, in its place", "solid La₂Te₃ (structure by analogy)", "solid ZnTe from the Materials Project", "solid LaZn₁₃ from the Materials Project"], "adds_to_formation_energy_eV": 0.58}, "capture_of_a_carrier": {"charge_before": 0, "captures": "electron", "zero_phonon_line_eV": 0.7, "relaxation_energy_eV": 0.56, "mean_phonon_energy_meV": 12, "huang_rhys_factor": 46.6, "classical_barrier_to_nonradiative_capture_eV": 0.01, "emission_peak_if_radiative_eV": null, "emission_width_at_300_K_eV": null}}, "structure": {"cell": {"a": 4.366, "b": 19.011, "c": 12.95}, "sites": [["La", "4a", 0, 0.1132, 0], ["La", "4a", 0, 0.1307, 0.3839], ["Mg", "4a", 0, 0.2025, 0.6738], ["Zn", "4a", 0, 0.4367, 0.2318], ["Te", "4a", 0, 0.0468, 0.6246], ["Te", "4a", 0, 0.2861, 0.0231], ["Te", "4a", 0, 0.3103, 0.3335], ["Te", "4a", 0, 0.3544, 0.688], ["Te", "4a", 0, 0.4977, 0.9078]], "relaxed_in": "r²SCAN+rVV10", "starting_structure": "a calculated one from the Alexandria database"}, "ground_state": {"method": "r²SCAN+rVV10", "program": "our DFT code", "energy_above_hull_meV_per_atom": 21, "magnetic_order": "none"}, "notes_on_the_results": {"notes": ["Aligned by the mean electrostatic potential, HSE06's valence-band top lies 0.24 eV below r²SCAN+rVV10's, and its conduction-band bottom 0.07 eV above r²SCAN+rVV10's, whose gap is 1.06 eV with the supercell's settings. These values leave out spin–orbit coupling, which narrows the ground state's gap by 0.20 eV. Unless it is said below, a deep level stays put while those edges move, so its depth changes by that edge's shift.", "The level (+2/0) is where those two charges cross, but the charge +1 may be stable between them, since its electron might trap itself in so polar a crystal, and no distortion that would trap it was calculated. The charge of 0 may not be stable at all, since the state at a charge of +1 may lie lower. The level (0/−2) takes more than one electron at once (negative U), and there the charge −1 lies 0.18 eV higher.", "At a charge of −2, its 4 nearest Te (at first 2.60 to 2.74 Å away) move by up to 0.1 Å outwards and 0.1 Å inwards. At a charge of 0, one Te atom nearby moves 1.0 Å towards the site, and then has 1 Zn at 2.66 Å, 1 Te at 2.99 Å, 1 Mg at 3.14 Å and 1 La at 3.69 Å. At a charge of +2, one Te atom nearby moves 1.3 Å towards the site, and then has 1 Zn at 2.75 Å, 1 Te at 2.92 Å and 1 Mg at 3.04 Å, and 4 atoms have between them formed 2 Te–Te bonds of 2.92 to 2.95 Å.", "These energies put the crystal 21 meV per atom above its competing phases of other formulas, which is within the functional's error, so it is taken as level with them, which narrows the chemical potentials' range or fixes them.", "At a charge of 0 the defect can capture an electron from the conduction-band bottom, which frees 0.70 eV. The atoms then move, by 10.7 amu^½ Å in mass-weighted distance, and give 0.56 eV to phonons, so the emission peaks at 0.14 eV. Of that relaxation, 0.05 eV is the correction for the cell's size, mostly for the ions' polarisation beyond it. The motion and its forces are only those within the cell. By the forces that set off that motion, the phonons' mean energy is 12 meV, and so the Huang–Rhys factor is 47. That makes the band 0.19 eV wide at half its height in the cold, and 0.41 eV at 300 K. The two states' parabolas cross 0.01 eV up, which is the classical barrier to capture without light. Any error in HSE06's gap passes into these energies. This capture is at the level (0/−1), 0.67 eV above the valence-band top and 0.70 eV below the conduction-band bottom. That isn't among the levels above, since the state at a charge of −1 misses being stable by 0.18 eV where it comes nearest. In that state, with one unpaired electron and 52% of the atoms' spin on two Te, its 4 nearest Te (at first 2.60 to 2.74 Å away) move by up to 0.1 Å outwards and 0.2 Å inwards. Stiff modes rule the phonons' mean energy, so the Huang–Rhys factor is a lower bound. By these energies so much of what the capture frees goes to phonons that it would hardly give light, so its peak and width are only for information. In our tests in GaN, this method's emission peaks were 0.15 to 0.9 eV too low.", "At a charge of 0 or above, the vacancy's holes can bond the anions around it in many ways. So further starting structures brought those anions together, or moved one towards the empty site. The most promising new structures, if any, were also relaxed in r²SCAN+rVV10, and count where it finds them clearly lower. A still lower one isn't ruled out. Much of the conduction-band bottom lies on La, whose 4f levels r²SCAN+rVV10 misplaces, so the defect's levels are less sure than usual.", "These further numbers aren't settled. With a calculated band mass of 0.97 free-electron masses, a hydrogen-like model would bind the electron at a charge of +1 by roughly 0.14 eV.", "With the Fermi level less than 0.24 eV below the conduction-band bottom its energy is below zero, so it would form until it had pushed the Fermi level back.", "The level (+2/0) lies inside r²SCAN's own valence band, and would leave the gap if it moved with that edge to HSE06's. The level (+2/0) lies so near the valence-band top that the charge +2 may not be stable. Only the nearest neighbours are listed, so longer bonds may be left out."], "on_the_method": {"known_error": "This sort of defect wasn't checked systematically, but donors' levels deeper than 0.1 eV were 0.4 eV from measured ones on average, and anion vacancies' 0.6 eV; formation energies were 0.5 eV off for Schottky and Frenkel pairs, nearly all in halides, and a like calculation of neutral oxygen vacancies was 0.8 eV off."}}, "run_times": {"this_property": ["Our DFT code, r²SCAN single point, 2 runs (18 atoms): 21 s (20 k-points) and 51 s (80 k-points) on 4 vCPUs (AMD EPYC).", "Our DFT code, r²SCAN single point with band energies (18 atoms, 20 k-points, bands at 48 k-points): 22 s on 16 vCPUs (AMD EPYC).", "Our DFT code, r²SCAN single point with band energies, 2 runs (18 atoms): 28 s (60 k-points, bands at 4 k-points) and 34 s (20 k-points, bands at 16 k-points) on 4 vCPUs (AMD EPYC).", "Our DFT code, HSE06 single point with band energies (18 atoms, 48 k-points, bands at 1 k-point): 13 min on 32 vCPUs (AMD EPYC).", "Our DFT code, r²SCAN DFPT Γ-point phonons, permittivity and Born charges with their ground state (18 atoms, 81 k-points, further k-points of its own for the field's response): 5.0 min on 16 vCPUs (AMD EPYC).", "pydefect, finite-size charge corrections, 26 runs: 2 to 4 s each on 4 vCPUs, summing to 60 s.", "Its runs, timed or not, include those on the perfect crystal, and any on an element, but not those behind its hull of competing phases."]}}